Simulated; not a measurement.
{"formula": "KEuMo2O8", "space_group": "P-1", "property": "lattice thermal conductivity", "of": {"temperature_K": 300}, "method": {"name": "the phonons' Boltzmann equation with three-phonon, four-phonon and isotope scattering but none by spins, and wave-like tunnelling between branches, on forces from r²SCAN", "program": "The DFT code, phono3py 4.13 and FourPhonon 1.3, with our own scripts for the force constants", "known_error": "In our test of r²SCAN near 300 K on 44 crystals that are bonded in three dimensions, it lay typically 13% above single crystals' measured values and 50% above polycrystals', and one in ten was off by a factor of 2. None of those was a metal or a magnet, or held hydrogen."}, "notes": ["The crystal is taken as perfectly ordered, and any mixing of its elements on one kind of site, as in a solid solution, would usually lower the conductivity, and greatly if their masses differ widely.", "The conductivity is a mean over directions, for the perfect lattice as it is at 0 K, whether or not that survives to this temperature.", "The force constants were fitted to the forces in 142 randomly displaced supercells, with Born charges found by perturbation theory with PBEsol+U, on the crystal as relaxed in that, with a U of 8.8 eV on Eu and 4.38 eV on Mo.", "The forces are those of the ferromagnetic state that was calculated, at 0 K. Heat that the spins carry is left out, and so is their scattering of phonons. That scattering would lower the lattice's part, above all where the spins are disordered. In our test at 300 K, MnF₂, MnO and MnTe, and NiO and Fe₂O₃ with a U, came out at 0.7 to 1.4 times their measured conductivities, but Cr₂O₃ at 3.4 times.", "The strongest bonds set the cubic forces' share, which says little of a loosely held atom.", "The carriers' medians are weighted by the heat that each mode carries, and that of the free path needn't be the product of the other two. These medians follow whichever modes still carry the heat, so more scattering can raise them.", "Branches are counted from the lowest at each wavevector.", "The phonons' mesh has 315 wavevectors, and a listed mode's share of the heat is that of all its equivalent wavevectors together. The modes nearest Γ also stand for the longer waves that the mesh misses, so their shares, and those of the lowest frequencies, depend on the mesh.", "Tunnelling between branches is in the conductivity, and is left out of the shares of the heat and of the medians.", "An element's sites are numbered in the order in which the structure lists them.", "The heat capacity and the diffusivity too are the vibrations' alone.", "Wavevectors q are in the reciprocal axes of the conventional cell.", "The remaining notes are on the crystal's structure and ground state.", "r²SCAN puts Eu's filled 4f levels too high, which narrows the gap of a compound of divalent Eu or closes it, and its volume can be 5% too small. It also binds trivalent Eu too weakly, by about 0.6 eV for each Eu atom beyond its usual error, in our test against measurement.", "Beside the open 4f shell of trivalent Ce, Eu or Yb, the gap in r²SCAN usually opens at the 4f levels, and was 4 to 8 times too narrow in our tests on five oxides.", "r²SCAN can choose the wrong magnetic order, or give one to a crystal that really has none."], "caution": "The crystal's structure or ground state is in some doubt; see the notes after the results.", "values": {"conductivity_W_per_m_K": 1.5, "conductivity_by_axis_W_per_m_K": {"a": 1.8, "b": 1.7, "c": 1.1}, "principal_conductivities_W_per_m_K": [0.99, 1.7, 1.8], "isotopically_pure_conductivity_W_per_m_K": 1.5, "conductivity_in_100_nm_grains_W_per_m_K": 1.3, "conductivity_by_axis_within_one_100_nm_grain_W_per_m_K": {"a": 1.6, "b": 1.5, "c": 0.99}, "frequency_below_which_heat_is_carried_in_100_nm_grains_cm-1": {"50%": 56, "90%": 296}, "percent_of_heat_by_the_lowest_three_branches_in_100_nm_grains": 57, "lattice_thermal_diffusivity_mm2_per_s": 0.69, "isochoric_heat_capacity_MJ_per_m3_K": 2.19, "heat_carriers": {"median_free_path_nm": 9.4, "median_speed_km_per_s": 2.0, "median_lifetime_ps": 4.2, "percent_of_heat_capacity_that_carries_half_the_heat": 1.1}, "frequency_below_which_heat_is_carried_cm-1": {"50%": 44, "90%": 239}, "percent_of_heat_by_frequency_cm-1": {"0 to 50": 53, "50 to 100": 22, "100 to 150": 8, "150 to 200": 4, "200 to 250": 3, "250 to 300": 1, "300 to 350": 1, "350 to 400": 2, "400 to 450": 1, "over 450": 5}, "percent_of_heat_by_branch": {"1": 19, "2": 25, "3": 19, "4": 4, "5": 3, "6": 2, "7 to 72": 28}, "modes_that_carry_the_most_heat": [{"branch": 3, "at": "q = (0, 0, 1/5)", "equivalent_wavevectors": 2, "frequency_cm-1": 26, "speed_km_per_s": 3.7, "lifetime_ps": 17, "percent_of_heat": 2.5}, {"branch": 3, "at": "q = (0, 1/7, 0)", "equivalent_wavevectors": 2, "frequency_cm-1": 33, "speed_km_per_s": 4.2, "lifetime_ps": 10, "percent_of_heat": 2.2}, {"branch": 3, "at": "q = (1/9, 0, 0)", "equivalent_wavevectors": 2, "frequency_cm-1": 33, "speed_km_per_s": 4.3, "lifetime_ps": 9.3, "percent_of_heat": 2.1}, {"branch": 1, "at": "q = (0, 1/7, 0)", "equivalent_wavevectors": 2, "frequency_cm-1": 17, "speed_km_per_s": 2.2, "lifetime_ps": 32, "percent_of_heat": 2.0}, {"branch": 2, "at": "q = (1/9, 0, 0)", "equivalent_wavevectors": 2, "frequency_cm-1": 20, "speed_km_per_s": 2.8, "lifetime_ps": 20, "percent_of_heat": 2.0}, {"branch": 2, "at": "q = (1/9, 1/7, 0)", "equivalent_wavevectors": 2, "frequency_cm-1": 22, "speed_km_per_s": 2.5, "lifetime_ps": 21, "percent_of_heat": 1.7}, {"branch": 2, "at": "q = (0, 1/7, 0)", "equivalent_wavevectors": 2, "frequency_cm-1": 19, "speed_km_per_s": 2.5, "lifetime_ps": 21, "percent_of_heat": 1.6}, {"branch": 2, "at": "q = (1/9, 0, 1/5)", "equivalent_wavevectors": 2, "frequency_cm-1": 22, "speed_km_per_s": 2.5, "lifetime_ps": 23, "percent_of_heat": 1.6}], "heat_capacity_weighted_anharmonic_linewidth_percent_of_frequency": 3.0, "cubic_forces_at_classical_thermal_displacements_percent_of_harmonic": 15, "four_phonon_percent_of_heat_carrying_phonons_scattering": 11, "tunnelling_percent_of_conductivity": 25}, "structure": {"cell": {"a": 5.313, "b": 6.917, "c": 10.684, "alpha": 75.92, "beta": 76.66, "gamma": 67.43}, "sites": [["K", "2i", 0.1175, 0.1941, 0.0555], ["Eu", "2i", 0.1217, 0.6858, 0.5629], ["Mo", "2i", 0.3641, 0.5619, 0.2156], ["Mo", "2i", 0.3862, 0.0699, 0.671], ["O", "2i", 0.1163, 0.5626, 0.3702], ["O", "2i", 0.1697, 0.0885, 0.8177], ["O", "2i", 0.2076, 0.014, 0.5657], ["O", "2i", 0.2501, 0.5025, 0.096], ["O", "2i", 0.303, 0.1432, 0.3039], ["O", "2i", 0.3052, 0.6295, 0.7528], ["O", "2i", 0.4108, 0.8039, 0.1542], ["O", "2i", 0.4584, 0.3125, 0.5887]], "relaxed_in": "r²SCAN", "starting_structure": "a calculated one from the Materials Project"}, "ground_state": {"method": "r²SCAN", "program": "dft", "energy_above_hull_meV_per_atom": 0, "magnetic_order": "ferromagnetic", "kind_of_order_is_decided_in_this_method": false}, "notes_on_the_results": {"notes": ["The direction of the lowest principal value lies 8° from the normal to a and b.", "The conductivity would be 11% higher without four-phonon scattering, and unchanged in the relaxation-time approximation.", "Our own correction for the longest sound waves, which phono3py's mesh samples poorly, gives 11% of the conductivity.", "The grains' walls are taken to scatter every phonon. The conductivity in grains includes 0.38 W/(m K) of tunnelling, which was calculated again with the walls' scattering added to the modes' widths. The values by axis within one grain include tunnelling.", "Tunnelling isn't calculated again for the mean values without four-phonon scattering and with one isotope of each element, but is held at 0.38 W/(m K).", "By the fitted force constants, the lowest optical mode at Γ is 59 cm⁻¹, with 42% of its kinetic energy on Mo (21% on Mo1 and 20% on Mo2), 35% on O (16% on O7), 12% on K and 11% on Eu; and the lowest mode of the waves that double the cell, at q = (0, 0, 1/2), is 23 cm⁻¹, moving the atoms mostly along b, with 39% of its kinetic energy on Eu, 36% on Mo (25% on Mo2 and 11% on Mo1) and 23% on O. Under 40 cm⁻¹ the fit can be off by tens of cm⁻¹, and can hide a weak instability. A mode can be low because its atoms are heavy, so these shares needn't show which atom is held most loosely.", "A separate calculation of its harmonic spectrum, by frozen waves, found no imaginary mode at its own wavevectors.", "The remaining notes are on the crystal's structure and ground state.", "Its Eu has a moment of about 6 μB, which marks it as trivalent, or nearly so. The real trivalent ion has no moment in its ground state, since its orbital moment, which is left out here, cancels its spin. r²SCAN also puts its one empty majority-spin 4f level at or just above the Fermi level, which closes any real gap or makes it far too narrow.", "The magnetic order is undecided, since the lowest states are too close to rank with confidence."]}, "run_times": {"this_property": ["Drawing of randomly displaced supercells: 5 s on 4 vCPUs (AMD EPYC).", "r²SCAN single point, 146 runs (spin-polarised): from 48 s (72 atoms, 16 k-points) to 21 min (120 atoms, 40 k-points) on 16 vCPUs, summing to 11 h.", "PBEsol+U single point, 4 runs (24 atoms, spin-polarised): from 29 s (18 k-points, light settings) to 95 s (30 k-points) on 4 vCPUs (Intel Xeon), summing to 4.0 min.", "PBEsol+U single point (24 atoms, 126 k-points, spin-polarised): 30 s on 16 vCPUs (AMD EPYC).", "PBEsol+U search for the lowest filling of the orbitals, 2 runs (24 atoms, 12 k-points, spin-polarised, light settings): 81 s to 4.2 min each on 4 vCPUs (Intel Xeon).", "PBEsol+U relaxation (24 atoms, 30 k-points, spin-polarised, 7 steps): 57 s on 16 vCPUs (Intel Xeon).", "PBEsol+U single point with band energies, 2 runs (24 atoms, 126 k-points, spin-polarised): 40 s (bands at 116 k-points) and 46 s (bands at 29 k-points) on 16 vCPUs.", "PBEsol+U DFPT permittivity and Born charges with their ground state (24 atoms, 48 k-points, 96-point k-mesh for the field's response in a reduced basis, spin-polarised): 7.8 min on 16 vCPUs (Intel Xeon).", "phono3py and FourPhonon, phonon Boltzmann transport with three-phonon scattering and randomly sampled four-phonon processes, after a fit of force constants to given forces (24 atoms, 315 three-phonon q-points): 16 min on 16 vCPUs (AMD EPYC).", "Together these used 180 vCPU-hours."]}}